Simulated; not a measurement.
{"formula": "SrMg6Ni6", "space_group": "Immm", "property": "optical response and colour of a metal", "method": {"name": "r²SCAN", "program": "dft", "known_error": "In our tests on 21 metals, its reflectance near 633 nm missed the measured one by 4 percentage points in the median, but by 19 to 28 in copper, TiN and AuAl₂, and in an earlier test by 38 in VN."}, "notes": ["The spectrum is that of independent particles, without local fields or spin–orbit coupling. The free electrons' damping isn't calculated, but taken as 0.1 eV. The transitions between bands are smeared by 0.1 eV, and their lifetimes, which would smooth peaks and dips, are left out.", "A reflectance is a flat surface's at normal incidence, and the colour is that of its mirror reflection in daylight. They and ε are means over polarisations. The film is free-standing and has that mean ε, and the sunlight is AM1.5G. The sphere is far smaller than the wavelength, and a value for a range is a mean over photon energy. The dip is the lowest clear local minimum from 390 to 750 nm, and its place is only rough.", "The lowest plasmon is taken as the first energy at which ε₁ rises through zero with an ε₂ under 2, or under 5 if that zero is sharp. The strongest peak of energy loss can lie far higher. Over 8 eV ε₁ often grazes zero, so the plasmon can be many eV wide, and another zero could have counted. Its energy hasn't been tested against measurement."], "structure": {"cell": {"a": 5.133, "b": 8.845, "c": 9.033}, "sites": [["Sr", "2a", 0, 0, 0], ["Mg", "4g", 0, 0.3357, 0], ["Mg", "4i", 0, 0, 0.3491], ["Mg", "4j", 0.5, 0, 0.1932], ["Ni", "4h", 0, 0.2619, 0.5], ["Ni", "8k", 0.25, 0.25, 0.25]], "relaxed_in": "r²SCAN", "starting_structure": "a calculated one from the Alexandria database"}, "values": {"unscreened_plasma_energy_of_free_electrons_eV": 3.82, "least_unscreened_plasma_energy_over_polarisations_eV": 3.28, "polarisation_of_plasmon_and_onset": "along b", "lowest_plasmon_eV": 11.2, "interband_onset_eV": null, "reflectance_percent": {"450 nm": 51, "550 nm": 53, "633 nm": 62, "650 nm": 63}, "permittivity_at_633_nm": {"ε1": -8.0, "ε2": 14}, "dip_in_reflectance": {"wavelength_nm": 490, "reflectance_percent": 45}, "interband_ε2": {"0.5 eV": 77, "0.75 eV": 43, "1 eV": 30, "1.25 eV": 26, "1.5 eV": 24, "2 eV": 14, "3 eV": 15, "5 eV": 3.7}, "plasmonic_quality_−ε1/ε2_at_633_nm": 0.56, "colour_CIELAB": {"L*": 78, "a*": 8, "b*": 4, "C*": 8}, "sunlight_absorbed_by_an_opaque_piece_percent": 36, "daylight_through_a_10_nm_film_percent": 34, "width_of_hyperbolic_range_eV": 0.0, "absorption_of_a_small_sphere_in_water_um2_per_um3": {"400 to 700 nm": 18, "700 to 1350 nm": 5.3}, "mean_interband_ε2_from_800_to_2500_nm": 36}, "ground_state": {"method": "r²SCAN", "program": "dft", "energy_above_hull_meV_per_atom": 97, "magnetic_order": "none"}, "notes_on_the_results": {"notes": ["The free electrons' plasma energy is 3.82 eV (3.3 along a, 4.7 along b and 3.4 along c). The plasmon is given for light polarised along b, where the crystal conducts best. That polarisation's ε₁ first rises through zero at 2.48 eV, but with an ε₂ of 11 that is too damped to count as a plasmon. The lowest zero that is sharp, or has little loss, is the plasmon at 11.20 eV.", "Up to 8 eV, the mean ε₂ of the transitions between bands has a local peak of 17 at 2.8 eV. For light polarised along b, the ε₂ of the transitions between bands is already over 1 at 0.3 eV, the lowest energy that is looked at, so no onset is given. A clear window, in which it stays under 1 just above the plasmon, is looked for only where the plasmon lies under 5 eV.", "At 633 nm, depending on the polarisation, it reflects 60% along a, 63% along b and 63% along c, a contrast of 3 points.", "Between 0.5 and 5 eV, a small sphere of it in water absorbs with its most prominent peak at 2.36 eV, where its cross-section for each volume is 23 μm² per μm³ and ε is −2.3 + 9.9i for the polarisation that absorbs most. By 5 eV that cross-section has risen further, to 142. The sphere's plasmon needs ε₁ near −3.5 and a small ε₂.", "From 2.48 eV to 2.80 eV, ε₁ is negative for one polarisation and positive for another. But to count as hyperbolic it has to be larger in size than ε₂ in both, and no such range is 0.05 eV wide. Within that stretch it comes nearest at 2.55 eV, where ε is −1.3 + 12i along a, 1.3 + 12i along b and 0.73 + 11i along c."]}, "run_times": {"this_property": ["r²SCAN single point with independent-particle optics (13 atoms, 320 k-points, 80-point k-mesh for the optics, 187 bands, k·p interpolation between the k-points): 3.0 min on 4 vCPUs (Intel Xeon)."]}}